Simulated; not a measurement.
{"formula": "SrNb2O6", "space_group": "P2_1/c", "property": "refractive index and optical absorption", "method": {"name": "r²SCAN by independent particles, moved to HSE06's gap, without excitons, local fields, phonons or spin–orbit coupling", "program": "dft", "known_error": "In our tests on 54 crystals with direct gaps over 1.2 eV, it missed the refractive index measured below the gap by 3% on average, while Abbe numbers were about a quarter too high, and absorption near the edge was often only half the measured."}, "notes": ["The onsets share the error of HSE06's gap. In our tests on 35 oxides of early transition metals to which it gave over 4 eV, HSE06's gap was always wider than the measured one, mostly an edge of absorption, by 1.0 eV on average.", "The remaining notes are on the crystal's structure and ground state.", "In a wide-gap oxide of Ti, V, Nb, Ta, Mo or W, the gap in r²SCAN is typically 0 to 15% below the measured edge of absorption, by our tests."], "values": {"refractive_index_at_long_wavelengths": 2.13, "electronic_permittivity": 4.55, "refractive_index_at_589_nm": 2.19, "refractive_index_at_589_nm_by_polarisation": {"along b": 2.13, "at 16° from c": 2.2, "at 16° from a": 2.25}, "birefringence_at_long_wavelengths": 0.103, "birefringence_at_589_nm": 0.122, "abbe_number": 26, "onset_of_direct_absorption_at_1_per_μm_eV": 4.79, "onset_above_band_gap_eV": 0.26, "onset_of_direct_absorption_at_10_per_μm_eV": 5.0, "direct_absorption_at_589_nm_per_μm": 0, "efficiency_of_an_ideal_solar_cell_0.5_μm_thick_by_direct_absorption_percent": 0.0}, "structure": {"cell": {"a": 7.717, "b": 5.601, "c": 11.046, "beta": 90.32}, "sites": [["Sr", "4e", 0.2499, 0.0352, 0.0391], ["Nb", "4e", 0.0122, 0.5258, 0.144], ["Nb", "4e", 0.4764, 0.0336, 0.3573], ["O", "4e", 0.0336, 0.7187, 0.9743], ["O", "4e", 0.0483, 0.6373, 0.712], ["O", "4e", 0.2486, 0.1408, 0.3711], ["O", "4e", 0.2508, 0.0328, 0.6462], ["O", "4e", 0.4491, 0.6421, 0.7129], ["O", "4e", 0.4668, 0.7195, 0.9743]], "relaxed_in": "r²SCAN", "starting_structure": "a measured one from the Crystallography Open Database"}, "ground_state": {"method": "r²SCAN", "program": "dft", "energy_above_hull_meV_per_atom": 0, "magnetic_order": "none"}, "notes_on_the_results": {"notes": ["Every transition is moved up by 1.00 eV, which makes the least direct gap 4.53 eV, as in HSE06. That is also its band gap.", "The transition across r²SCAN's least direct gap, at Γ, is forbidden or nearly so: its Kane energy 2|p|²/m is under 0.01 eV. The first transition at that point whose mean Kane energy is 1 eV or more lies 0.34 eV higher.", "Some polarisation reaches 1 per μm at 4.65 eV, and at 4.93 eV all of them do, a spread of 0.28 eV.", "Up to 12 eV, the mean ε₂, smoothed, has peaks of 8.5 at 6.8 eV and 5.3 at 10.1 eV."]}, "run_times": {"this_property": ["HSE06 single point (36 atoms, 18 k-points): 2.3 min on 16 vCPUs (AMD EPYC).", "r²SCAN single point with independent-particle optics, 2 runs (36 atoms, 36 k-points): 36 s (1 k-point for the optics, 121 empty bands) and 7.0 min (164 empty bands) on 16 vCPUs.", "Together these used 2.6 vCPU-hours."]}}